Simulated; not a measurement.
{"formula": "C21H14ClNO", "space_group": "P-1", "property": "electric field gradients and quadrupole couplings", "method": {"name": "r²SCAN+rVV10", "program": "dft", "known_error": "In our tests on 74 crystals, 83 quadrupole couplings of various elements lay typically 10% from the measured ones, and within 25% four times in five, though small ones can be far off."}, "notes": ["The gradients are for atoms at rest. Vzz is the tensor's principal value of largest size. A coupling is the size of eQVzz/h, for the isotope's tabulated quadrupole moment Q (Stone, IAEA, INDC(NDS)-0833, 2021). A site's number counts its element's sites in the structure's order.", "Our tests had no ²H, and no ¹⁴N in a molecule. Where water or a CH₃, NH₃ or NH₄ group turns, a measured coupling is an average, and can be far smaller.", "The remaining notes are on the crystal's structure and ground state.", "In a crystal of molecules, the gap in r²SCAN+rVV10 was typically 35 to 45% narrower than by G₀W₀ in our tests."], "caution": "Some of these results are doubtful; see the notes after them.", "structure": {"cell": {"a": 7.526, "b": 8.707, "c": 12.017, "alpha": 104.26, "beta": 92.94, "gamma": 93.9}, "sites": [["C", "2i", 0.0044, 0.2252, 0.2813], ["C", "2i", 0.0092, 0.8101, 0.8381], ["C", "2i", 0.0463, 0.1925, 0.7087], ["C", "2i", 0.0696, 0.2495, 0.9782], ["C", "2i", 0.0762, 0.1731, 0.593], ["C", "2i", 0.0747, 0.2927, 0.1041], ["C", "2i", 0.0964, 0.366, 0.3449], ["C", "2i", 0.1637, 0.4355, 0.1686], ["C", "2i", 0.1743, 0.4715, 0.2879], ["C", "2i", 0.194, 0.2021, 0.7853], ["C", "2i", 0.2084, 0.2315, 0.9106], ["C", "2i", 0.248, 0.1612, 0.5537], ["C", "2i", 0.3498, 0.5977, 0.7779], ["C", "2i", 0.3654, 0.1926, 0.746], ["C", "2i", 0.3953, 0.1705, 0.6304], ["C", "2i", 0.4126, 0.1415, 0.1147], ["C", "2i", 0.4076, 0.6213, 0.8929], ["C", "2i", 0.4178, 0.7022, 0.7171], ["C", "2i", 0.4691, 0.2517, 0.0548], ["C", "2i", 0.4675, 0.1655, 0.23], ["C", "2i", 0.494, 0.2151, 0.8456], ["H", "2i", 0.0364, 0.8329, 0.4685], ["H", "2i", 0.0619, 0.7739, 0.0675], ["H", "2i", 0.0595, 0.8571, 0.6755], ["H", "2i", 0.0874, 0.7989, 0.2619], ["H", "2i", 0.0813, 0.92, 0.8873], ["H", "2i", 0.1063, 0.3944, 0.4382], ["H", "2i", 0.2246, 0.5189, 0.1252], ["H", "2i", 0.2454, 0.5824, 0.3362], ["H", "2i", 0.2659, 0.1471, 0.4629], ["H", "2i", 0.2543, 0.4994, 0.7358], ["H", "2i", 0.3208, 0.04, 0.0728], ["H", "2i", 0.3593, 0.5394, 0.9415], ["H", "2i", 0.4186, 0.0834, 0.2781], ["H", "2i", 0.4707, 0.8368, 0.3986], ["O", "2i", 0.3434, 0.7865, 0.1518], ["N", "2i", 0.3933, 0.2378, 0.9418], ["Cl", "2i", 0.3597, 0.6661, 0.5707]], "relaxed_in": "r²SCAN+rVV10", "starting_structure": "a measured one from the Crystallography Open Database"}, "values": {"sites": {"C1": {"Vzz_1e21_V_per_m2": 2.92, "asymmetry": 0.16}, "C2": {"Vzz_1e21_V_per_m2": 2.67, "asymmetry": 0.18}, "C3": {"Vzz_1e21_V_per_m2": 3.02, "asymmetry": 0.15}, "C4": {"Vzz_1e21_V_per_m2": 2.32, "asymmetry": 0.25}, "C5": {"Vzz_1e21_V_per_m2": 3.15, "asymmetry": 0.06}, "C6": {"Vzz_1e21_V_per_m2": 2.45, "asymmetry": 0.51}, "C7": {"Vzz_1e21_V_per_m2": 2.96, "asymmetry": 0.11}, "C8": {"Vzz_1e21_V_per_m2": 2.86, "asymmetry": 0.13}, "C9": {"Vzz_1e21_V_per_m2": 2.94, "asymmetry": 0.22}, "C10": {"Vzz_1e21_V_per_m2": 2.74, "asymmetry": 0.45}, "C11": {"Vzz_1e21_V_per_m2": -2.68, "asymmetry": 0.27}, "C12": {"Vzz_1e21_V_per_m2": 2.95, "asymmetry": 0.04}, "C13": {"Vzz_1e21_V_per_m2": 2.53, "asymmetry": 0.21}, "C14": {"Vzz_1e21_V_per_m2": 2.16, "asymmetry": 0.54}, "C15": {"Vzz_1e21_V_per_m2": 3.07, "asymmetry": 0.1}, "C16": {"Vzz_1e21_V_per_m2": 2.77, "asymmetry": 0.09}, "C17": {"Vzz_1e21_V_per_m2": 2.61, "asymmetry": 0.12}, "C18": {"Vzz_1e21_V_per_m2": -3.57, "asymmetry": 0.74}, "C19": {"Vzz_1e21_V_per_m2": -2.75, "asymmetry": 0.46}, "C20": {"Vzz_1e21_V_per_m2": 2.49, "asymmetry": 0.19}, "C21": {"Vzz_1e21_V_per_m2": 3.0, "asymmetry": 0.86}, "H1": {"Vzz_1e21_V_per_m2": 2.86, "asymmetry": 0.06, "isotope": "2H", "quadrupole_coupling_size_MHz": 0.197, "highest_NQR_line_MHz": 0.151}, "H2": {"Vzz_1e21_V_per_m2": 2.7, "asymmetry": 0.09, "isotope": "2H", "quadrupole_coupling_size_MHz": 0.187, "highest_NQR_line_MHz": 0.144}, "H3": {"Vzz_1e21_V_per_m2": 2.89, "asymmetry": 0.06, "isotope": "2H", "quadrupole_coupling_size_MHz": 0.199, "highest_NQR_line_MHz": 0.153}, "H4": {"Vzz_1e21_V_per_m2": 2.75, "asymmetry": 0.07, "isotope": "2H", "quadrupole_coupling_size_MHz": 0.19, "highest_NQR_line_MHz": 0.146}, "H5": {"Vzz_1e21_V_per_m2": 2.87, "asymmetry": 0.07, "isotope": "2H", "quadrupole_coupling_size_MHz": 0.198, "highest_NQR_line_MHz": 0.152}, "H6": {"Vzz_1e21_V_per_m2": 2.87, "asymmetry": 0.06, "isotope": "2H", "quadrupole_coupling_size_MHz": 0.199, "highest_NQR_line_MHz": 0.152}, "H7": {"Vzz_1e21_V_per_m2": 2.85, "asymmetry": 0.06, "isotope": "2H", "quadrupole_coupling_size_MHz": 0.197, "highest_NQR_line_MHz": 0.151}, "H8": {"Vzz_1e21_V_per_m2": 2.93, "asymmetry": 0.06, "isotope": "2H", "quadrupole_coupling_size_MHz": 0.202, "highest_NQR_line_MHz": 0.155}, "H9": {"Vzz_1e21_V_per_m2": 2.88, "asymmetry": 0.06, "isotope": "2H", "quadrupole_coupling_size_MHz": 0.199, "highest_NQR_line_MHz": 0.152}, "H10": {"Vzz_1e21_V_per_m2": 2.87, "asymmetry": 0.07, "isotope": "2H", "quadrupole_coupling_size_MHz": 0.198, "highest_NQR_line_MHz": 0.152}, "H11": {"Vzz_1e21_V_per_m2": 2.86, "asymmetry": 0.06, "isotope": "2H", "quadrupole_coupling_size_MHz": 0.198, "highest_NQR_line_MHz": 0.151}, "H12": {"Vzz_1e21_V_per_m2": 2.9, "asymmetry": 0.07, "isotope": "2H", "quadrupole_coupling_size_MHz": 0.2, "highest_NQR_line_MHz": 0.154}, "H13": {"Vzz_1e21_V_per_m2": 2.91, "asymmetry": 0.06, "isotope": "2H", "quadrupole_coupling_size_MHz": 0.201, "highest_NQR_line_MHz": 0.154}, "H14": {"Vzz_1e21_V_per_m2": 2.88, "asymmetry": 0.04, "isotope": "2H", "quadrupole_coupling_size_MHz": 0.199, "highest_NQR_line_MHz": 0.152}, "O": {"Vzz_1e21_V_per_m2": -14.2, "asymmetry": 0.24, "isotope": "17O", "quadrupole_coupling_size_MHz": 8.81, "highest_NQR_line_MHz": 2.61}, "N": {"Vzz_1e21_V_per_m2": -8.04, "asymmetry": 0.13, "isotope": "14N", "quadrupole_coupling_size_MHz": 3.98, "highest_NQR_line_MHz": 3.11}, "Cl": {"Vzz_1e21_V_per_m2": 34.7, "asymmetry": 0.11, "Vzz_axis": "towards a neighbouring C", "isotope": "35Cl", "quadrupole_coupling_size_MHz": 68.5, "highest_NQR_line_MHz": 34.3}}}, "ground_state": {"method": "r²SCAN+rVV10", "program": "dft", "energy_above_hull_meV_per_atom": 233, "magnetic_order": "none"}, "notes_on_the_results": {"notes": ["By Löwdin's projections, Cl's p orbital along the axis of Vzz holds 1.28 electrons, and the two across it 1.94 each on average. These counts move charge from anions to cations, so they compare only between sites with like neighbours, and to about 0.03 electron. In our tests such counts followed large changes of a gradient, but not always those of about 10%.", "Where the asymmetry is near 1, Vzz's sign and axis say little.", "The remaining notes are on the crystal's structure and ground state.", "Its volume ends 7% smaller than in the measured structure from which it began. The calculation leaves out thermal and zero-point expansion."]}, "run_times": {"this_property": ["r²SCAN+rVV10 single point with electric field gradients (76 atoms, 60 k-points): 63 s on 16 vCPUs (Intel Xeon).", "r²SCAN+rVV10 single point (76 atoms, 60 k-points): 56 s on 16 vCPUs (AMD EPYC).", "Together these used 32 vCPU-minutes."]}}